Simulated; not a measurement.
{"material": "amorphous Si₅₆H₃₁N₁₃ at 2.288 g/cm³", "family": "covalent amorphous films", "design": {"base": "Si", "second": "H", "second_percent": 31, "third": "N", "third_percent": 13, "fourth": null, "fourth_percent": 0, "packing": 100}, "nominal_atomic_percent": {"H": 31.0, "N": 13.0, "Si": 56.0}, "method": "One cell of this glass, which learned potentials quenched from the melt and DFT then relaxed. One cell's values scatter about the glass's. Springs hindered gas molecules from forming while it was hot, and where there is Si they also hinder any O from bonding to C or H. The density is an input. So fast a quench leaves far more dangling bonds than a real film has, and the composition may really crystallise or unmix. VASP then calculated the cells in r²SCAN+rVV10 at one k-point, without spin. A cell counts as relaxed if no force is over 0.15 eV/Å. A learned potential proposes how the ions follow a strain or a field, and directions in which it slides are pinned. That can leave one cell's modulus a fifth too high. The moduli are Voigt's averages, an upper bound. Neighbours are counted within 0.4 Å of the sum of their covalent radii but not across four-membered rings, and their means are over the atoms other than hydrogen. The mean bond length averages each kind of bond's median, and leaves out bonds to hydrogen. The formation energy is from the elements' crystals and molecules, whose runs had their own cutoff and k-meshes, with no correction. The electrons' responses are plain r²SCAN's. The spectrum is of independent electrons on a finer mesh, with the empty bands raised by HSE06's shift. The index is at 633 nm, from ε∞ in a finite field, with that spectrum's dispersion. A defect's absorption can pull a cell's index below √ε∞.", "check_against_measurements": {"summary": "Against measurements on deposited films, at their measured densities, this method's mean error, and its root-mean-square error in a change, were: Young's modulus 15% high and 31% (9 cases, and 4 with no value); index 31% high and 76% (10 cases, and 7 with no value); dielectric constant κ 4% low and 23% (13 cases, and 1 with no value). Over amorphous materials of all sorts, they were 1% high and 2% for 50 bond lengths, and 1% high and 13% for 53 coordination numbers. The index did no better than predicting no change. No formation energy or thermal conductivity was compared.", "properties": {"Young's modulus": {"bar": "missed, with an error in a change of 31%, against a bar of 22% and 143% for predicting no change", "least_change_taken_as_resolved": "37%"}, "dielectric constant κ": {"bar": "missed, with an error in a change of 23%, against a bar of 15% and 40% for predicting no change", "least_change_taken_as_resolved": "27%"}, "mean bond length": {"bar": "missed, with an error in a change of 2.7% among films, against a bar of 2% and 22% for predicting no change", "least_change_taken_as_resolved": "4%"}, "mean coordination number": {"bar": "missed, with an error in a change of 13% (15% among films), against a bar of 10% and 69% for predicting no change", "least_change_taken_as_resolved": "17%"}}, "failed": {"refractive index": "an error in a change of 76%, against a bar of 3.5% and 18% for predicting no change"}}, "atoms_in_the_cell": {"H": 40, "N": 16, "Si": 71}, "density_g_per_cm3": 2.288, "youngs_modulus_gpa": 98.65, "mean_coordination": 3.816, "mean_bond_length_angstrom": 2.132, "formation_energy_ev_per_atom": -0.061, "pressure_gpa": 5.055, "bulk_modulus_gpa": 70.88, "shear_modulus_gpa": 38.899, "hse06_gap_between_levels_at_gamma_ev": 0.373, "failures": ["It gave no response to a field. Its gap in r²SCAN is under 0.25 eV, which is too narrow for a finite field."], "structure_from_the_learned_potential": {"cubic_cell_side_angstrom": 11.791, "positions_angstrom": {"H": [[6.717, 7.253, 4.489], [0.062, 9.226, 2.456], [4.171, 8.668, 8.606], [3.684, 7.917, 10.394], [8.17, 9.702, 0.737], [10.066, 4.39, 4.848], [9.616, 9.879, 3.201], [3.667, 8.45, 4.217], [10.633, 9.984, 1.008], [9.174, 1.935, 0.483], [11.647, 8.395, 0.297], [4.899, 4.907, 4.041], [9.152, 3.56, 2.349], [10.674, 9.351, 5.86], [7.493, 9.697, 4.451], [9.423, 5.494, 0.518], [0.747, 6.821, 10.644], [10.447, 10.069, 10.615], [1.953, 7.092, 8.817], [3.033, 10.236, 10.207], [8.669, 8.105, 5.621], [4.322, 1.472, 11.413], [7.208, 1.19, 7.023], [4.564, 11.028, 9.75], [11.06, 8.139, 9.338], [10.552, 6.015, 9.124], [8.036, 5.794, 5.714], [8.17, 3.692, 0.175], [6.061, 2.987, 10.963], [7.359, 7.379, 0.539], [11.778, 11.529, 4.439], [7.749, 10.508, 6.375], [2.044, 8.263, 6.448], [2.868, 5.768, 10.997], [1.888, 10.432, 4.959], [7.545, 8.301, 2.588], [9.026, 4.946, 10.193], [0.613, 8.621, 7.563], [2.536, 9.739, 0.9], [6.489, 5.069, 0.189]], "N": [[11.264, 5.631, 2.29], [5.699, 6.438, 2.237], [0.557, 5.44, 4.856], [9.735, 7.85, 1.421], [8.655, 8.254, 10.401], [4.161, 4.38, 0.959], [9.454, 9.829, 8.187], [6.759, 9.072, 8.394], [6.121, 6.989, 10.049], [1.569, 7.376, 3.083], [10.679, 7.63, 3.989], [8.223, 6.789, 8.065], [10.752, 6.824, 6.684], [1.716, 7.59, 5.773], [6.552, 3.788, 2.454], [8.375, 5.862, 2.889]], "Si": [[7.829, 0.654, 2.739], [9.077, 3.766, 7.432], [0.629, 6.364, 6.331], [6.075, 2.132, 2.24], [8.29, 3.145, 5.261], [5.027, 7.957, 11.025], [10.986, 11.416, 1.048], [0.018, 2.22, 6.313], [11.494, 3.927, 4.823], [0.516, 0.335, 2.872], [5.24, 8.74, 7.565], [6.783, 4.089, 8.166], [5.738, 4.911, 1.454], [4.497, 10.715, 6.648], [6.718, 10.672, 3.661], [10.138, 8.007, 5.572], [5.501, 5.422, 9.607], [0.455, 0.016, 10.96], [9.763, 6.039, 7.879], [7.09, 11.775, 11.149], [5.556, 10.136, 11.715], [3.585, 10.789, 1.051], [1.124, 7.98, 11.479], [3.424, 5.09, 4.114], [0.822, 4.172, 9.519], [2.18, 1.535, 6.464], [4.897, 0.114, 8.589], [2.343, 7.092, 1.539], [2.715, 4.816, 1.887], [8.778, 2.1, 9.223], [10.648, 11.02, 7.702], [10.475, 8.788, 2.696], [9.447, 1.495, 4.147], [6.456, 1.893, 5.919], [7.832, 10.299, 7.836], [7.168, 0.447, 8.91], [2.643, 2.916, 10.153], [8.89, 0.501, 0.734], [9.697, 6.165, 1.793], [3.408, 3.012, 5.112], [0.925, 10.009, 7.94], [9.192, 3.65, 10.911], [10.74, 0.805, 9.379], [2.263, 10.991, 6.288], [1.467, 1.873, 0.022], [3.506, 1.875, 8.349], [2.552, 0.883, 1.908], [1.817, 5.75, 8.191], [11.386, 2.447, 3.04], [7.456, 7.743, 9.264], [10.723, 0.281, 5.62], [5.092, 6.878, 6.232], [1.597, 9.924, 10.175], [4.095, 5.425, 7.701], [3.858, 4.64, 11.048], [5.74, 1.763, 11.755], [7.09, 7.0, 3.092], [11.521, 3.555, 11.456], [0.146, 6.542, 3.569], [8.07, 4.188, 3.158], [5.304, 0.161, 4.894], [0.346, 4.233, 1.703], [8.47, 8.321, 0.34], [4.16, 1.595, 3.453], [2.724, 7.326, 4.402], [9.965, 9.072, 9.648], [11.169, 2.816, 8.371], [4.844, 3.225, 7.053], [5.231, 9.718, 2.22], [4.638, 7.613, 1.535], [7.132, 6.033, 6.882]]}}, "structure_relaxed_by_dft": {"cubic_cell_side_angstrom": 11.791, "positions_angstrom": {"H": [[6.836, 7.162, 4.526], [0.036, 9.252, 2.488], [4.145, 8.72, 8.589], [3.689, 7.873, 10.358], [8.175, 9.763, 0.799], [10.037, 4.389, 4.804], [9.582, 9.906, 3.212], [3.665, 8.443, 4.168], [10.712, 9.946, 0.947], [9.153, 1.921, 0.532], [11.604, 8.356, 0.249], [4.868, 4.851, 4.091], [9.191, 3.512, 2.395], [10.672, 9.341, 5.888], [7.508, 9.656, 4.482], [9.449, 5.576, 0.43], [0.779, 6.819, 10.584], [10.509, 10.075, 10.607], [1.956, 7.118, 8.74], [3.049, 10.246, 10.187], [8.656, 8.06, 5.678], [4.336, 1.482, 11.434], [7.151, 1.213, 7.031], [4.577, 11.007, 9.767], [11.041, 8.139, 9.3], [10.571, 5.987, 9.166], [8.047, 5.72, 5.78], [8.211, 3.696, 0.27], [6.116, 2.999, 11.037], [7.319, 7.463, 0.555], [0.09, 11.515, 4.213], [7.74, 10.482, 6.352], [2.032, 8.259, 6.44], [2.898, 5.785, 11.009], [1.878, 10.41, 4.954], [7.519, 8.309, 2.613], [8.99, 4.99, 10.25], [0.613, 8.601, 7.572], [2.472, 9.718, 0.965], [6.489, 5.042, 0.229]], "N": [[11.258, 5.644, 2.262], [5.692, 6.421, 2.274], [0.541, 5.435, 4.836], [9.717, 7.884, 1.438], [8.645, 8.321, 10.425], [4.143, 4.384, 0.989], [9.444, 9.873, 8.202], [6.761, 9.079, 8.393], [6.137, 7.004, 10.082], [1.545, 7.383, 3.07], [10.66, 7.63, 4.005], [8.24, 6.794, 8.101], [10.771, 6.804, 6.701], [1.697, 7.596, 5.754], [6.561, 3.763, 2.494], [8.379, 5.843, 2.817]], "Si": [[7.825, 0.603, 2.74], [9.113, 3.74, 7.486], [0.644, 6.341, 6.325], [6.072, 2.101, 2.274], [8.318, 3.156, 5.304], [5.011, 7.971, 11.032], [10.973, 11.394, 0.995], [11.783, 2.215, 6.234], [11.471, 3.928, 4.766], [0.501, 0.364, 2.8], [5.241, 8.729, 7.576], [6.789, 4.069, 8.232], [5.734, 4.891, 1.492], [4.503, 10.712, 6.659], [6.717, 10.627, 3.698], [10.131, 7.993, 5.6], [5.521, 5.427, 9.648], [0.471, 0.041, 10.936], [9.779, 6.034, 7.917], [7.093, 11.777, 11.096], [5.527, 10.168, 11.678], [3.558, 10.742, 1.085], [1.112, 7.976, 11.452], [3.391, 5.093, 4.129], [0.859, 4.192, 9.487], [2.155, 1.512, 6.479], [4.873, 0.113, 8.609], [2.315, 7.096, 1.523], [2.682, 4.818, 1.907], [8.753, 2.104, 9.267], [10.655, 11.05, 7.72], [10.449, 8.805, 2.729], [9.42, 1.469, 4.159], [6.439, 1.934, 5.889], [7.817, 10.318, 7.826], [7.147, 0.489, 8.844], [2.672, 2.935, 10.144], [8.872, 0.471, 0.714], [9.705, 6.185, 1.74], [3.376, 3.012, 5.131], [0.916, 9.994, 7.937], [9.165, 3.674, 10.938], [10.736, 0.846, 9.38], [2.256, 10.97, 6.282], [1.488, 1.892, 0.003], [3.502, 1.882, 8.338], [2.563, 0.876, 1.889], [1.873, 5.745, 8.16], [11.317, 2.459, 2.995], [7.461, 7.767, 9.287], [10.717, 0.266, 5.616], [5.117, 6.903, 6.182], [1.612, 9.93, 10.165], [4.175, 5.46, 7.72], [3.884, 4.656, 11.064], [5.759, 1.756, 11.775], [7.109, 6.983, 3.097], [11.507, 3.579, 11.4], [0.127, 6.551, 3.554], [8.096, 4.179, 3.167], [5.304, 0.153, 4.902], [0.32, 4.239, 1.649], [8.453, 8.386, 0.362], [4.135, 1.581, 3.473], [2.71, 7.332, 4.384], [9.97, 9.09, 9.647], [11.257, 2.812, 8.322], [4.861, 3.241, 7.052], [5.293, 9.711, 2.169], [4.632, 7.596, 1.543], [7.129, 6.014, 6.931]]}}, "run_times": ["melt and quenches on learned NEPs in LAMMPS, and an anneal on PET-MAD-S 1.6, 6 runs (127 to 128 atoms): 4,042 to 6,439 s each on 4 vCPUs (AMD EPYC, Intel Xeon).", "r²SCAN+rVV10 relaxation in VASP, 6 runs (127 to 128 atoms): 696 to 1,793 s each on 16 vCPUs (AMD EPYC, Intel Xeon).", "r²SCAN response to a field in VASP, 3 runs (127 to 128 atoms): 939 to 2,544 s each on 16 vCPUs (AMD EPYC, Intel Xeon).", "r²SCAN+rVV10 force constants in VASP, 3 runs (127 to 128 atoms): 529 to 1,428 s each on 16 vCPUs (AMD EPYC, Intel Xeon).", "r²SCAN+rVV10 elastic constants in VASP, 6 runs (127 to 128 atoms): 865 to 1,863 s each on 16 vCPUs (AMD EPYC, Intel Xeon).", "HSE06 levels in VASP, 4 runs (127 to 128 atoms): 108 to 167 s each on 16 vCPUs (AMD EPYC, Intel Xeon).", "r²SCAN optical spectrum in VASP, 4 runs (127 to 128 atoms): 524 to 692 s each on 16 vCPUs (AMD EPYC, Intel Xeon).", "r²SCAN response to a field in VASP, with no result: 102 s on 16 vCPUs (AMD EPYC)."]}